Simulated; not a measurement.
{"material": "Ta₅B₆ on InAlAs₂(110)", "family": "metallic compounds on III–V and II–VI semiconductors", "design": {"semiconductor": "InAlAs2", "face": "(110)", "contact": "Ta5B6"}, "name": "Ta₅B₆ on InAlAs₂(110)", "semiconductor": "InAlAs2", "semiconductor_face": "(110)", "contact": "Ta5B6", "contact_structure": "relaxed from COD 1511648", "contact_space_group": "Cmmm", "spin": "none, so any magnetic order is left out", "terminating_element": null, "segregated_element": null, "method": "Periodic cells of alternating semiconductor and contact, each with two interfaces and its own orientation of the contact, which takes the strain. The learned potential PET-MAD chose each cell's endings and arrangement. Our DFT code then relaxed all but the semiconductor's middle in r²SCAN (PAW, 480 eV). A barrier joins r²SCAN's Fermi level to the bulk's HSE06 band edges through the electrostatic potential in that middle, with spin–orbit coupling in the valence edge. It and the interface energy are means of the cell's two interfaces. The interface energy is against the bulk semiconductor and the strained contact, whose strain energy is the learned potential's, at the chemical potentials given, which are in the middle of any range that is left free, and against the pure element for any added atoms. That with no reservoir has each cell at the potentials that favour it least, of those that the two crystals allow with the difference between the two mixed elements held as given. A relaxation has settled once its forces are under 0.12 eV/Å and the next step promises under 0.03 eV, or once they are under 0.35 eV/Å and two steps have gained under 0.03 eV.", "check_against_measurements": {"summary": "This method failed its comparison with measurements on such contacts. Against 47 published barriers of cleanly laid contacts on III–V crystals, nearly all pure metals and two on an antimony-covered face, it was 0.30 eV off (root mean square), and 0.19 eV too low on average. The difference between two contacts on one crystal was 0.22 eV off, which is worse than the 0.17 eV of predicting none, though the difference between two semiconductors under one metal did beat that. These compounds, the ordered alloys and interface energies are unchecked. So these values are this method's, and aren't known to be a real contact's.", "properties": {}}, "notes": ["with one cell, the barrier is that of the arrangement found, and another search could give a different one", "arsenic's chemical potential is against its layers as r²SCAN relaxed them, which lie much further apart than in grey arsenic", "every interface is clean and at 0 K; the search lets the outer 3 to 4 Å of each crystal mix, which for a reactive metal can take up most or all of the contact, as that may be only 11 Å thick", "the search is short and can miss the lowest arrangement, and the barriers have no image lowering or band bending", "the k-mesh is shifted to leave out the zone's centre, so states at a band's very edge aren't sampled; a negative barrier means that the Fermi level lies in the band, and its size is rough", "VASP supplied the band edges' small steps from the k-mesh to the true extrema, and the spin–orbit shift", "the two mixed elements' chemical potentials differ as the energies of formation of InAs and AlAs do, or as nearly as the contact allows", "InAlAs₂ is an ordered crystal, which stands for the alloy with equal parts"], "electron_barrier_eV": 0.4, "hole_barrier_eV": 0.96, "hse06_band_gap_eV": 1.36, "interface_energy_J_per_m2": 2.08, "interface_energy_with_no_reservoir_J_per_m2": 2.8, "values_are": "means over the cells", "cells_without_a_result": 0, "barrier_standard_error_eV": 0.14, "barrier_standard_error_is": "from the 0.14 eV by which such a contact's cells usually scatter", "chemical_potentials_against_the_elements_eV": {"In": -0.37, "Al": -0.85, "As": -0.37, "Ta": -0.93, "B": -0.78}, "cells": [{"contact_face": "(010)", "contact_strains_percent": [3.4, 2.0], "area_angstrom2": 98.1, "formula": "Al25As50B54In24Ta54", "electron_barrier_eV": 0.4, "hole_barrier_eV": 0.96, "interface_energy_J_per_m2": 2.08, "rough_electron_barriers_at_the_semiconductors_upper_and_lower_faces_from_the_field_in_its_middle_eV": [0.5, 0.29], "k_mesh": [4, 4, 1], "largest_force_eV_per_angstrom": 0.075, "relaxation_settled": true, "thickest_mixed_layer_angstrom": 0.0, "contact_atoms": 108, "contact_atoms_over_3.6_angstrom_from_the_semiconductors": 68, "structure_from_the_learned_potential": {"lattice_angstrom": [[8.311, 5.901, 0.0], [-8.311, 5.901, 0.0], [-5.326, 1.77, 38.178]], "species": ["Ta", "Ta", "Ta", "Ta", "Ta", "Ta", "Ta", "Ta", "Ta", "B", "B", "B", "B", "B", "B", "B", "B", "B", "B", "B", "B", "B", "B", "B", "B", "B", "B", "Ta", "Ta", "Ta", "Ta", "Ta", "Ta", "Ta", "Ta", "Ta", "As", "As", "Al", "Al", "As", "Al", "Al", "Al", "As", "As", "As", "As", "As", "As", "In", "In", "In", "In", "Al", "Al", "Al", "As", "Al", "As", "As", "As", "As", "As", "As", "As", "In", "In", "In", "In", "Al", "As", "Al", "As", "Al", "As", "Al", "As", "As", "As", "As", "As", "In", "In", "In", "In", "Al", "As", "Al", "As", "Al", "As", "Al", "As", "As", "As", "As", "As", "In", "In", "In", "In", "Al", "As", "Al", "As", "Al", "As", "Al", "As", "As", "As", "As", "As", "In", "In", "In", "In", "Al", "Al", "As", "Al", "Al", "As", "As", "As", "In", "In", "In", "In", "As", "As", "As", "As", "As", "Ta", "Ta", "Ta", "Ta", "Ta", "Ta", "Ta", "Ta", "Ta", "B", "B", "B", "B", "B", "B", "B", "B", "B", "B", "B", "B", "B", "B", "B", "B", "B", "B", "Ta", "Ta", "Ta", "Ta", "Ta", "Ta", "Ta", "Ta", "Ta", "Ta", "Ta", "Ta", "Ta", "Ta", "Ta", "Ta", "Ta", "Ta", "B", "B", "B", "B", "B", "B", "B", "B", "B", "B", "B", "B", "B", "B", "B", "B", "B", "B", "Ta", "Ta", "Ta", "Ta", "Ta", "Ta", "Ta", "Ta", "Ta"], "cartesian_positions_angstrom": [[0.808, 1.02, -15.972], [4.515, 7.566, -15.965], [-0.103, 8.229, -15.957], [2.668, 10.202, -15.947], [3.6, 2.985, -15.945], [-2.883, 6.268, -15.943], [6.358, 4.94, -15.944], [-1.023, 3.653, -15.941], [1.726, 5.593, -15.934], [-3.336, 3.972, -15.245], [-5.179, 6.606, -15.238], [6.83, 7.248, -15.241], [2.202, 7.9, -15.236], [0.352, 10.52, -15.228], [1.268, 3.307, -15.217], [4.052, 5.27, -15.216], [-2.418, 8.547, -15.203], [-0.584, 5.938, -15.198], [2.204, 2.006, -14.32], [-2.4, 2.664, -14.324], [3.125, 6.573, -14.26], [-1.495, 7.248, -14.25], [7.744, 5.928, -14.234], [-4.279, 5.288, -14.222], [1.304, 9.215, -14.233], [4.976, 3.964, -14.208], [0.333, 4.626, -14.183], [-6.588, 5.68, -13.505], [3.645, 8.851, -13.506], [5.473, 6.286, -13.485], [2.644, 4.26, -13.479], [-0.098, 2.305, -13.466], [0.813, 6.945, -13.459], [-1.0, 9.479, -13.437], [-2.033, 4.965, -13.428], [-3.81, 7.562, -13.382], [3.173, 6.53, -12.029], [-2.362, 2.594, -11.97], [1.444, 9.462, -11.96], [0.248, 4.753, -11.873], [2.147, 1.991, -11.895], [5.035, 4.07, -11.88], [-4.527, 5.079, -11.784], [-0.535, 11.609, -11.787], [-2.577, 6.493, -11.302], [-0.258, 7.866, -11.214], [4.234, 4.394, -9.447], [0.088, 4.434, -9.395], [-4.319, 4.558, -9.321], [-0.077, 10.878, -9.307], [2.15, 2.808, -9.296], [-2.16, 3.064, -9.29], [1.814, 8.977, -9.215], [-1.861, 8.961, -9.093], [4.173, 5.832, -7.352], [0.042, 5.816, -7.319], [-4.154, 5.884, -7.266], [2.067, 7.2, -7.316], [-0.043, 11.931, -7.163], [6.161, 7.286, -7.295], [-2.016, 7.157, -7.249], [-6.207, 7.216, -7.205], [-4.156, 4.554, -5.194], [0.0, 10.455, -5.194], [0.0, 4.554, -5.194], [4.156, 4.554, -5.194], [2.078, 8.852, -5.194], [-2.078, 8.852, -5.194], [-2.078, 2.951, -5.194], [2.078, 2.951, -5.194], [-4.156, 5.901, -3.117], [2.078, 7.249, -3.117], [8.311, 5.901, -3.117], [-2.078, 7.249, -3.117], [0.0, 5.901, -3.117], [6.233, 7.249, -3.117], [4.156, 5.901, -3.117], [-6.233, 7.249, -3.117], [-4.156, 4.554, -1.039], [0.0, 10.455, -1.039], [0.0, 4.554, -1.039], [4.156, 4.554, -1.039], [2.078, 8.852, -1.039], [-2.078, 8.852, -1.039], [-2.078, 2.951, -1.039], [2.078, 2.951, -1.039], [-4.156, 5.901, 1.039], [2.078, 7.249, 1.039], [8.311, 5.901, 1.039], [-2.078, 7.249, 1.039], [0.0, 5.901, 1.039], [6.233, 7.249, 1.039], [4.156, 5.901, 1.039], [-6.233, 7.249, 1.039], [-4.156, 4.554, 3.117], [0.0, 10.455, 3.117], [0.0, 4.554, 3.117], [4.156, 4.554, 3.117], [2.078, 8.852, 3.117], [-2.078, 8.852, 3.117], [-2.078, 2.951, 3.117], [2.078, 2.951, 3.117], [-4.156, 5.901, 5.194], [2.078, 7.249, 5.194], [8.311, 5.901, 5.194], [-2.078, 7.249, 5.194], [0.0, 5.901, 5.194], [6.233, 7.249, 5.194], [4.156, 5.901, 5.194], [-6.233, 7.249, 5.194], [0.035, 4.502, 7.214], [4.16, 4.537, 7.255], [-4.174, 4.588, 7.302], [-0.023, 10.484, 7.34], [-2.11, 3.002, 7.222], [2.065, 8.883, 7.249], [2.112, 2.896, 7.314], [-2.069, 8.813, 7.31], [0.049, 5.877, 9.224], [4.17, 5.787, 9.379], [6.156, 7.284, 9.293], [-4.106, 5.923, 9.376], [-0.007, 11.934, 9.364], [2.091, 7.283, 9.324], [-2.028, 7.26, 9.446], [-6.182, 7.282, 9.487], [-3.152, 9.614, 11.292], [1.538, 8.928, 11.472], [0.48, 4.352, 11.525], [-2.096, 2.538, 11.653], [-4.071, 4.985, 11.937], [-0.384, 11.546, 12.013], [-5.921, 7.762, 12.165], [-1.252, 7.054, 12.243], [3.376, 6.369, 12.259], [-6.344, 5.412, 13.578], [-3.605, 7.343, 13.596], [-0.804, 9.35, 13.623], [0.123, 2.087, 13.647], [-1.81, 4.777, 13.659], [3.805, 8.706, 13.657], [2.854, 4.091, 13.668], [5.691, 6.06, 13.675], [1.049, 6.722, 13.689], [-3.125, 9.669, 14.37], [0.551, 4.423, 14.376], [1.499, 9.013, 14.406], [-2.211, 2.452, 14.411], [-0.341, 11.641, 14.477], [-4.058, 5.088, 14.477], [3.358, 6.392, 14.476], [-1.272, 7.041, 14.474], [-5.899, 7.702, 14.475], [-2.207, 8.357, 15.374], [0.575, 10.33, 15.382], [-4.977, 6.388, 15.389], [4.27, 5.076, 15.401], [7.042, 7.044, 15.409], [1.482, 3.11, 15.4], [-3.136, 3.772, 15.411], [-0.361, 5.729, 15.403], [2.425, 7.708, 15.41], [-0.822, 3.436, 16.11], [-4.506, 8.68, 16.111], [-1.733, 10.648, 16.118], [2.873, 10.005, 16.12], [0.106, 8.035, 16.12], [1.952, 5.402, 16.12], [-7.274, 6.711, 16.126], [4.733, 7.378, 16.126], [-2.67, 6.07, 16.129], [2.417, 7.703, 17.941], [-0.356, 5.735, 17.942], [-3.124, 3.772, 17.947], [0.571, 10.325, 17.947], [-2.201, 8.359, 17.943], [-4.972, 6.395, 17.952], [7.036, 7.048, 17.945], [4.266, 5.078, 17.939], [1.492, 3.113, 17.941], [4.726, 7.374, 18.65], [1.955, 5.408, 18.65], [-0.815, 3.442, 18.649], [2.88, 9.999, 18.651], [0.107, 8.029, 18.652], [-2.662, 6.065, 18.656], [-7.279, 6.721, 18.654], [-1.739, 10.653, 18.651], [-4.51, 8.687, 18.652], [3.802, 8.687, 19.696], [1.031, 6.719, 19.7], [-1.739, 4.754, 19.702], [-6.357, 5.409, 19.703], [-0.816, 9.342, 19.696], [-3.586, 7.377, 19.704], [0.108, 2.131, 19.701], [5.649, 6.062, 19.7], [2.879, 4.096, 19.696], [3.341, 6.39, 20.406], [0.572, 4.425, 20.408], [-2.201, 2.459, 20.404], [1.494, 9.014, 20.404], [-1.278, 7.046, 20.415], [-4.046, 5.084, 20.41], [-0.352, 11.64, 20.407], [-3.124, 9.668, 20.411], [-5.897, 7.707, 20.412]]}, "structure_relaxed_in_r2scan": {"lattice_angstrom": [[8.311, 5.901, 0.0], [-8.311, 5.901, 0.0], [-5.34, 1.767, 38.191]], "species": ["Ta", "Ta", "Ta", "Ta", "Ta", "Ta", "Ta", "Ta", "Ta", "B", "B", "B", "B", "B", "B", "B", "B", "B", "B", "B", "B", "B", "B", "B", "B", "B", "B", "Ta", "Ta", "Ta", "Ta", "Ta", "Ta", "Ta", "Ta", "Ta", "As", "As", "Al", "Al", "As", "Al", "Al", "Al", "As", "As", "As", "As", "As", "As", "In", "In", "In", "In", "Al", "Al", "Al", "As", "Al", "As", "As", "As", "As", "As", "As", "As", "In", "In", "In", "In", "Al", "As", "Al", "As", "Al", "As", "Al", "As", "As", "As", "As", "As", "In", "In", "In", "In", "Al", "As", "Al", "As", "Al", "As", "Al", "As", "As", "As", "As", "As", "In", "In", "In", "In", "Al", "As", "Al", "As", "Al", "As", "Al", "As", "As", "As", "As", "As", "In", "In", "In", "In", "Al", "Al", "As", "Al", "Al", "As", "As", "As", "In", "In", "In", "In", "As", "As", "As", "As", "As", "Ta", "Ta", "Ta", "Ta", "Ta", "Ta", "Ta", "Ta", "Ta", "B", "B", "B", "B", "B", "B", "B", "B", "B", "B", "B", "B", "B", "B", "B", "B", "B", "B", "Ta", "Ta", "Ta", "Ta", "Ta", "Ta", "Ta", "Ta", "Ta", "Ta", "Ta", "Ta", "Ta", "Ta", "Ta", "Ta", "Ta", "Ta", "B", "B", "B", "B", "B", "B", "B", "B", "B", "B", "B", "B", "B", "B", "B", "B", "B", "B", "Ta", "Ta", "Ta", "Ta", "Ta", "Ta", "Ta", "Ta", "Ta"], "cartesian_positions_angstrom": [[0.834, 1.027, -15.982], [4.531, 7.572, -15.993], [-0.089, 8.237, -15.972], [2.69, 10.208, -15.965], [3.623, 2.996, -15.97], [-2.857, 6.28, -15.956], [6.381, 4.954, -15.962], [-1.0, 3.662, -15.968], [1.748, 5.599, -15.973], [-3.321, 3.982, -15.255], [-5.153, 6.611, -15.243], [6.852, 7.247, -15.26], [2.23, 7.901, -15.248], [0.37, 10.53, -15.22], [1.291, 3.32, -15.242], [4.071, 5.28, -15.229], [-2.396, 8.568, -15.208], [-0.554, 5.947, -15.202], [2.218, 2.024, -14.344], [-2.386, 2.658, -14.366], [3.154, 6.579, -14.293], [-1.469, 7.267, -14.261], [7.766, 5.941, -14.243], [-4.265, 5.29, -14.232], [1.321, 9.235, -14.253], [4.996, 3.976, -14.239], [0.359, 4.627, -14.226], [-6.56, 5.7, -13.493], [3.672, 8.849, -13.499], [5.493, 6.306, -13.484], [2.644, 4.284, -13.473], [-0.093, 2.33, -13.459], [0.851, 6.93, -13.471], [-0.997, 9.494, -13.415], [-1.987, 4.948, -13.441], [-3.796, 7.596, -13.392], [3.164, 6.551, -11.924], [-2.38, 2.611, -11.949], [1.502, 9.444, -11.98], [0.211, 4.88, -11.807], [2.142, 1.986, -11.898], [5.014, 4.109, -11.865], [-4.495, 5.079, -11.743], [-0.494, 11.616, -11.762], [-2.569, 6.465, -11.353], [-0.166, 7.845, -11.203], [4.239, 4.408, -9.439], [0.093, 4.412, -9.366], [-4.386, 4.517, -9.295], [-0.062, 10.895, -9.317], [2.174, 2.785, -9.317], [-2.184, 3.076, -9.302], [1.779, 8.887, -9.266], [-1.845, 8.981, -9.097], [4.168, 5.839, -7.351], [0.038, 5.818, -7.312], [-4.172, 5.876, -7.272], [2.058, 7.197, -7.292], [-0.056, 11.936, -7.172], [6.155, 7.298, -7.288], [-2.03, 7.16, -7.264], [-6.219, 7.219, -7.195], [-4.156, 4.554, -5.194], [0.0, 10.455, -5.194], [0.0, 4.554, -5.194], [4.156, 4.554, -5.194], [2.078, 8.852, -5.194], [-2.078, 8.852, -5.194], [-2.078, 2.951, -5.194], [2.078, 2.951, -5.194], [-4.156, 5.901, -3.117], [2.078, 7.249, -3.117], [8.311, 5.901, -3.117], [-2.078, 7.249, -3.117], [0.0, 5.901, -3.117], [6.233, 7.249, -3.117], [4.156, 5.901, -3.117], [-6.233, 7.249, -3.117], [-4.156, 4.554, -1.039], [0.0, 10.455, -1.039], [0.0, 4.554, -1.039], [4.156, 4.554, -1.039], [2.078, 8.852, -1.039], [-2.078, 8.852, -1.039], [-2.078, 2.951, -1.039], [2.078, 2.951, -1.039], [-4.156, 5.901, 1.039], [2.078, 7.249, 1.039], [8.311, 5.901, 1.039], [-2.078, 7.249, 1.039], [0.0, 5.901, 1.039], [6.233, 7.249, 1.039], [4.156, 5.901, 1.039], [-6.233, 7.249, 1.039], [-4.156, 4.554, 3.117], [0.0, 10.455, 3.117], [0.0, 4.554, 3.117], [4.156, 4.554, 3.117], [2.078, 8.852, 3.117], [-2.078, 8.852, 3.117], [-2.078, 2.951, 3.117], [2.078, 2.951, 3.117], [-4.156, 5.901, 5.194], [2.078, 7.249, 5.194], [8.311, 5.901, 5.194], [-2.078, 7.249, 5.194], [0.0, 5.901, 5.194], [6.233, 7.249, 5.194], [4.156, 5.901, 5.194], [-6.233, 7.249, 5.194], [0.024, 4.477, 7.197], [4.16, 4.555, 7.281], [-4.184, 4.563, 7.276], [-0.047, 10.493, 7.327], [-2.114, 2.984, 7.244], [2.03, 8.897, 7.239], [2.125, 2.903, 7.335], [-2.086, 8.813, 7.314], [0.061, 5.836, 9.223], [4.12, 5.867, 9.421], [6.163, 7.305, 9.334], [-4.116, 5.842, 9.399], [-0.023, 11.876, 9.426], [2.055, 7.262, 9.257], [-2.038, 7.201, 9.43], [-6.179, 7.245, 9.504], [-3.084, 9.529, 11.045], [1.475, 8.986, 11.312], [0.439, 4.33, 11.517], [-2.075, 2.491, 11.709], [-4.073, 4.873, 11.847], [-0.322, 11.449, 11.954], [-5.91, 7.775, 12.123], [-1.237, 7.077, 12.243], [3.43, 6.291, 12.173], [-6.339, 5.477, 13.535], [-3.625, 7.309, 13.546], [-0.808, 9.378, 13.566], [0.132, 2.043, 13.627], [-1.815, 4.828, 13.627], [3.764, 8.716, 13.61], [2.923, 4.07, 13.631], [5.71, 6.016, 13.65], [1.076, 6.745, 13.644], [-3.103, 9.655, 14.386], [0.581, 4.432, 14.371], [1.496, 9.025, 14.392], [-2.219, 2.453, 14.408], [-0.326, 11.667, 14.494], [-4.042, 5.105, 14.484], [3.374, 6.406, 14.473], [-1.26, 7.048, 14.471], [-5.904, 7.7, 14.483], [-2.196, 8.358, 15.358], [0.583, 10.338, 15.361], [-4.965, 6.397, 15.404], [4.289, 5.079, 15.389], [7.033, 7.05, 15.406], [1.496, 3.123, 15.382], [-3.132, 3.776, 15.379], [-0.33, 5.735, 15.378], [2.426, 7.712, 15.393], [-0.814, 3.445, 16.083], [-4.488, 8.688, 16.114], [-1.728, 10.647, 16.122], [2.871, 10.01, 16.105], [0.125, 8.053, 16.111], [1.968, 5.409, 16.113], [-7.268, 6.725, 16.148], [4.737, 7.387, 16.118], [-2.656, 6.069, 16.141], [2.426, 7.711, 17.93], [-0.341, 5.74, 17.922], [-3.118, 3.777, 17.927], [0.581, 10.335, 17.935], [-2.193, 8.362, 17.935], [-4.962, 6.401, 17.943], [7.043, 7.058, 17.937], [4.276, 5.087, 17.928], [1.5, 3.123, 17.927], [4.733, 7.38, 18.645], [1.966, 5.417, 18.643], [-0.806, 3.449, 18.64], [2.888, 10.004, 18.639], [0.117, 8.033, 18.638], [-2.65, 6.07, 18.644], [-7.274, 6.732, 18.65], [-1.732, 10.661, 18.644], [-4.501, 8.694, 18.643], [3.812, 8.691, 19.693], [1.039, 6.726, 19.693], [-1.729, 4.76, 19.695], [-6.345, 5.413, 19.701], [-0.808, 9.347, 19.693], [-3.576, 7.382, 19.7], [0.116, 2.141, 19.7], [5.658, 6.068, 19.694], [2.886, 4.105, 19.695], [3.346, 6.396, 20.415], [0.58, 4.431, 20.413], [-2.194, 2.466, 20.41], [1.501, 9.017, 20.404], [-1.266, 7.051, 20.409], [-4.037, 5.091, 20.408], [-0.345, 11.646, 20.408], [-3.114, 9.675, 20.411], [-5.885, 7.713, 20.412]]}}], "notes_on_the_results": {"notes": ["the search could add or remove atoms at the chemical potentials given, as if from a reservoir, and the interface energy includes what that gained; had the two crystals been their only source, with pure elements left over or the alloy's proportions shifted, the same cells would give 2.80 J/m², or less if those elements reacted in turn"]}, "run_times": ["structure search with the learned potential PET-MAD, 3 runs (164 to 207 atoms): 1,298 to 1,794 s each on 16 vCPUs (AMD EPYC).", "r²SCAN relaxation in our DFT code (207 atoms): 652 s on 16 vCPUs (Intel Xeon).", "r²SCAN single point in our DFT code (207 atoms): 486 s on 60 vCPUs (AMD EPYC)."]}